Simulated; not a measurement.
{"formula": "Ni2Pt", "space_group": "Immm", "property": "relaxed structure and formation energy", "method": {"name": "r²SCAN", "program": "dft", "known_error": "On magnetic metals in our tests, it missed measured formation enthalpies by 0.08 eV per atom and volumes by 2% on average. Its competing phases and elements may have used any of our builds. Put on one zero, their energies agreed within 0.13 meV per atom in nine of ten, but about one magnetic run in fifty ended in another state."}, "notes": ["A learned potential took the relaxation's first steps, and DFT finished it. No distortion of lower symmetry was looked for, except any that an order of spins or orbitals brings, so the crystal may be unstable against one.", "The values with spin–orbit coupling rest on a further run, with no atom moved and the spins started along c. All the others leave it out.", "The hull is built from a list of measured and predicted phases of these elements, in the same method. Most of those were relaxed by a learned potential and then loosely by DFT, which in a few left the potential's cell as it was.", "In our tests the cohesive energies of 22 transition metals missed by 0.4 eV per atom on average, and a compound carries its elements' errors in proportion.", "The states at the Fermi level are averaged over about 0.1 eV.", "The formation energy is relative to ferromagnetic fcc Ni and fcc Pt.", "r²SCAN can give a metal moments that are too large, or that the real one lacks, and can choose the wrong order."], "values": {"formation_energy_eV_per_atom": -0.089, "energy_above_hull_meV_per_atom": 15, "cohesive_energy_eV_per_atom": 5.08, "band_gap_eV": 0.0, "states_at_fermi_level_per_eV_per_atom": 1.12, "unenhanced_sommerfeld_coefficient_mJ_per_K2_per_mol_of_atoms": 2.64, "density_g_per_cm3": 14.04, "volume_Å3_per_atom": 12.32, "magnetic_order": "ferromagnetic", "kind_of_order_is_decided_in_this_method": true, "net_moment_μB_per_formula_unit": 2.02, "formation_energy_with_spin_orbit_eV_per_atom": -0.087, "band_gap_with_spin_orbit_eV": 0.0, "states_at_fermi_level_with_spin_orbit_per_eV_per_atom": 1.13, "dimensions_of_bonding": 3, "is_polar": false, "nearest_neighbours_Å": {"Ni–Ni": 2.55, "Ni–Pt": 2.56}, "neighbours": {"Ni": "7 Ni (4 at 2.55, 1 at 2.65 and 2 at 2.66 Å) and 5 Pt (1 at 2.56 and 4 at 2.59 Å) [cuboctahedron]", "Pt": "10 Ni (2 at 2.56 and 8 at 2.59 Å) and 2 Pt at 2.66 Å [cuboctahedron]"}, "lowest_mixture_of_other_formulas": [{"formula": "Ni3Pt", "space_group": "Pm-3m", "share_of_atoms": 0.667, "formation_energy_eV_per_atom": -0.09, "structure_is_from": "the Materials Project"}, {"formula": "NiPt", "space_group": "P4/mmm", "share_of_atoms": 0.333, "formation_energy_eV_per_atom": -0.132, "structure_is_from": "the Materials Project"}], "energy_above_that_mixture_meV_per_atom": 15}, "structure": {"cell": {"a": 2.66, "b": 3.577, "c": 7.769}, "sites": [["Ni", "4i", 0, 0, 0.3293], ["Pt", "2a", 0, 0, 0]], "relaxed_in": "r²SCAN", "before_relaxation": {"source": "a calculated one from the Alexandria database", "space_group": "Immm", "cell": {"a": 2.675, "b": 3.619, "c": 7.852}, "sites": [["Ni", "4i", 0, 0, 0.3296], ["Pt", "2a", 0, 0, 0]]}}, "notes_on_the_results": {"notes": ["Another structure of this formula, one from Alexandria in space group Cmcm, lies 8 meV per atom below the crystal. That structure has a formation energy of −0.097 eV per atom and 12.3 Å³ per atom, and is listed with 6 atoms in its primitive cell. On its own mesh of k-points, that structure's gap is zero in r²SCAN."]}, "run_times": {"relaxation_and_ground_state": ["The learned potential PET-OMat, first guess at the structure, which DFT may not use (3 atoms): 7 s on 4 vCPUs (Intel Xeon).", "r²SCAN single point, 11 runs: from 8 s (3 atoms, 1,125 k-points, light settings) to 61 s (6 atoms, 1,200 k-points, spin-polarised) on 4 vCPUs (AMD EPYC), summing to 3.3 min.", "r²SCAN single point, 9 runs (spin-polarised): from 8 s (6 atoms, 800 k-points, light settings) to 14 s (6 atoms, 1,200 k-points) on 16 vCPUs (AMD EPYC), summing to 90 s.", "r²SCAN relaxation (3 atoms, 1,125 k-points, spin-polarised, 5 steps): 18 s on 4 vCPUs (AMD EPYC).", "r²SCAN relaxation, 3 runs (spin-polarised): from 11 s (6 atoms, 504 k-points, 6 steps) to 17 s (3 atoms, 6,000 k-points, 5 steps) on 16 vCPUs (AMD EPYC), summing to 41 s.", "r²SCAN single point with band energies (3 atoms, 6,000 k-points, bands at 915 k-points, spin-polarised): 18 s on 16 vCPUs (AMD EPYC).", "r²SCAN single point with density of states (3 atoms, 3,888 k-points, spin-polarised): 18 s on 16 vCPUs (AMD EPYC).", "r²SCAN+SOC single point with density of states (3 atoms, 3,888 k-points): 26 s on 16 vCPUs (AMD EPYC).", "Together these used 66 vCPU-minutes."]}}